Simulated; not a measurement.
{"formula": "LiO3", "space_group": "Imm2", "property": "magnetic ground state among collinear orders", "method": {"name": "r²SCAN", "program": "dft", "known_error": "On insulators without a U in our tests, it told rightly whether a magnet has a net moment or is an antiferromagnet in 124 of 135, missed measured ordered moments by 0.4 μB on average, and gave an order to 9 of 22 that really have none. Its competing phases and elements may have used one too. Put on one zero, their energies agreed within 0.13 meV per atom in nine of ten, but about one magnetic run in fifty ended in another state."}, "notes": ["The moments are spins alone, and a site's is that within a sphere whose radius is about 0.4 of its atom's shortest bond.", "A label such as O1 counts that element's sites, in the structure's order."], "caution": "Some of these results are doubtful; see the notes after them.", "structure": {"cell": {"a": 2.898, "b": 4.953, "c": 5.413}, "sites": [["Li", "2a", 0, 0, 0], ["O", "2a", 0, 0, 0.5024], ["O", "4d", 0, 0.2231, 0.6422]], "relaxed_in": "r²SCAN", "starting_structure": "a calculated one from the Open Quantum Materials Database"}, "values": {"magnetic_order": "antiferromagnetic", "kind_of_order_is_decided_in_this_method": true, "net_moment_μB_per_formula_unit": 0.0, "site_moments_μB": {"O1": [0.27, -0.27], "O2": [0.16, -0.16]}, "list_of_orders": [{"order": "the ground state's order (spins opposed in all of the O2–O2 pairs at 2.74 Å, half of the O1–O2 pairs at 2.79 Å and all of the O1–O1 pairs at 2.90 Å)", "energy_meV_per_magnetic_atom": -35}, {"order": "spins opposed in none of the O2–O2 pairs at 2.74 Å, half of the O1–O2 pairs at 2.79 Å and all of the O1–O1 pairs at 2.90 Å", "energy_meV_per_magnetic_atom": -35}, {"order": "spins opposed in all of the O2–O2 pairs at 2.74 Å, half of the O1–O2 pairs at 2.79 Å and none of the O1–O1 pairs at 2.90 Å", "energy_meV_per_magnetic_atom": -0.2}, {"order": "parallel spins", "energy_meV_per_magnetic_atom": 0}]}, "ground_state": {"method": "r²SCAN", "program": "dft", "energy_above_hull_meV_per_atom": 118}, "notes_on_the_results": {"notes": ["By their coarse meshes of k-points, the list's energies can be several meV off.", "Spins are parallel out to 2.21 Å, and opposed in all of the O2–O2 pairs at 2.74 Å and in half of the O1–O2 pairs at 2.79 Å.", "This is the lowest state found from 18 collinear starts. The list's distances and energies, per O, are from rougher runs with fewer k-points, on one structure close to the final one. With the two compared states relaxed and with the full k-points, this state lies 43 meV per O below the state without moments. The list leaves out further states, from +1.0 up.", "Where a spin is spread over several atoms, as here, the gap in r²SCAN was typically about half of HSE06's in our tests."]}}